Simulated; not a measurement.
{"formula": "Li2CuP2O7", "space_group": "C2/c", "property": "refractive index and optical absorption", "method": {"name": "r²SCAN by independent particles, moved to HSE06's gap, without excitons, local fields, phonons or spin–orbit coupling", "program": "dft", "known_error": "We have no test on magnets, and in our tests on 54 other crystals with direct gaps over 1.2 eV, it missed the refractive index measured below the gap by 3% on average."}, "notes": ["The onsets share the error of HSE06's gap. In our tests on nine magnetic oxides of copper, HSE06's gap was always wider than the measured one, by 1.4 eV on average.", "Coordinates of k are in the reciprocal axes of the conventional cell.", "The remaining notes are on the crystal's structure and ground state.", "r²SCAN can choose the wrong magnetic order, or give one to a crystal that really has none."], "caution": "Some of these results are doubtful; see the notes after them.", "structure": {"cell": {"a": 15.312, "b": 4.887, "c": 8.625, "beta": 114.77}, "sites": [["Li", "8f", 0.1886, 0.1418, 0.051], ["Cu", "4a", 0, 0, 0], ["P", "8f", 0.1013, 0.3662, 0.3139], ["O", "4e", 0, 0.5301, 0.25], ["O", "8f", 0.0988, 0.153, 0.4419], ["O", "8f", 0.1021, 0.2284, 0.1549], ["O", "8f", 0.1795, 0.4262, 0.8886]], "relaxed_in": "r²SCAN", "starting_structure": "a calculated one from the Materials Project"}, "values": {"refractive_index_at_long_wavelengths": 1.57, "electronic_permittivity": 2.45, "refractive_index_at_589_nm": 1.58, "refractive_index_at_589_nm_by_polarisation": {"along b": 1.57, "at 14° from c": 1.58, "at 11° from a": 1.59}, "birefringence_at_long_wavelengths": 0.014, "birefringence_at_589_nm": 0.014, "abbe_number": 50, "onset_of_direct_absorption_at_1_per_μm_eV": 4.44, "onset_above_band_gap_eV": 0.04, "onset_of_direct_absorption_at_10_per_μm_eV": 5.22, "direct_absorption_at_589_nm_per_μm": 0, "efficiency_of_an_ideal_solar_cell_0.5_μm_thick_by_direct_absorption_percent": 0.0}, "ground_state": {"method": "r²SCAN", "program": "dft", "energy_above_hull_meV_per_atom": 0, "magnetic_order": "antiferromagnetic"}, "notes_on_the_results": {"notes": ["Every transition is moved up by 2.38 eV, which makes the least direct gap 4.44 eV, as in HSE06. The band gap in HSE06 is 4.40 eV, and without phonons nothing is absorbed between the two.", "The transition across r²SCAN's least direct gap, at a point near k = (0.53, 0.32, −0.07), is forbidden or nearly so: its Kane energy 2|p|²/m is under 0.01 eV. No transition at that point up to 3.0 eV higher has a mean Kane energy of 1 eV.", "Some polarisation reaches 1 per μm at 4.44 eV, and at 5.20 eV all of them do, a spread of 0.76 eV. The first polarisation lies at 3° from c and the last at 14° from a, 54° apart. In between, the strongest absorption falls back to 0.00 per μm, at 4.66 eV.", "Up to 11 eV, the mean ε₂, smoothed, has peaks of 0.44 at 5.2 eV, 1.8 at 6.1 eV, 0.25 at 8.1 eV and 0.27 at 8.7 eV.", "The shift exceeds the gap that it corrects, so the strength of the absorption near the edge is uncertain. Where that absorption is strong, the index is uncertain too, even at long wavelengths. In a magnet one shift for all transitions is crude, and those within an ion's own shell, which colour many such crystals, are missing.", "The remaining notes are on the crystal's structure and ground state.", "Learned potentials relaxed some other structures of this formula and put them higher, and DFT didn't calculate them, so one may still be lower.", "Without a U, the gap in r²SCAN of a compound with moments on an open d shell can be several times too narrow."]}, "run_times": {"this_property": ["HSE06 single point with band energies (24 atoms, 36 k-points, bands at 6 k-points, spin-polarised): 81 s on 16 vCPUs (AMD EPYC).", "r²SCAN single point with independent-particle optics, 2 runs (24 atoms, 160 k-points, spin-polarised): 72 s (1 k-point for the optics, 34 empty bands) and 16 min (66 empty bands) on 16 vCPUs (AMD EPYC).", "Together these used 4.9 vCPU-hours."]}}